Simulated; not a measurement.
{"formula": "RbPrHgSe3", "space_group": "Cmcm", "property": "effective masses", "method": {"name": "r²SCAN+rVV10 without spin–orbit coupling or phonons, as the bare bands' conductivity masses, averaged over each edge's carriers at 300 K", "program": "Our DFT code and BoltzTraP2 26.3.1", "known_error": "We have no test with 4f electrons in the core, and in our tests against HSE06 with spin–orbit coupling, r²SCAN's mean masses were 8% off for the electrons of 12 semiconductors and 13% off for the holes of nine, which were mostly too light."}, "notes": ["A carrier's mass is the harmonic mean over directions.", "The distance to the next band is the least at one k-point, among the states within 0.1 eV of the edge.", "Spin–orbit coupling on its heavy atoms can change the masses markedly.", "Real 4f levels, which are left out, can lie within the gap, and then take the place of a band edge.", "The remaining notes are on the crystal's structure and ground state.", "Pr is calculated as trivalent, with its 4f electrons held in the core, so their moment and levels are left out. Its PAW file is pslibrary's, regenerated with an added f projector that was set by agreement with VASP.", "The gap in r²SCAN+rVV10 is typically 20 to 30% too narrow, by our tests.", "With spin–orbit coupling a gap in r²SCAN+rVV10 is usually too narrow, so it needn't be nearer the real one than the gap without.", "The ground state's values with spin–orbit coupling are our DFT code's without it, plus the changes that VASP finds in r²SCAN, since our DFT code can't add it with our PAW files that hold 4f electrons in the core."], "caution": "The crystal's structure or ground state is in some doubt; see the notes after the results.", "values": {"electron_mass_mₑ": 0.26, "electron_masses_by_direction_mₑ": {"along a": 0.22, "along c": 0.24, "along b": 0.35}, "electron_density_of_states_mass_mₑ": 0.25, "effective_density_of_conduction_states_at_300_K_per_cm3": 3.2e+18, "conduction_bottom_at": "Γ", "distance_to_the_next_conduction_band_eV": 0.93, "hole_mass_mₑ": 0.88, "hole_masses_by_direction_mₑ": {"along a": 0.43, "along b": 1.6, "along c": 2.1}, "hole_density_of_states_mass_mₑ": 1.1, "effective_density_of_valence_states_at_300_K_per_cm3": 3.1e+19, "valence_top_at": "Γ", "distance_to_the_next_valence_band_eV": 0.01}, "structure": {"cell": {"a": 4.349, "b": 15.016, "c": 11.315}, "sites": [["Rb", "4c", 0, 0.254, 0.25], ["Pr", "4a", 0, 0, 0], ["Hg", "4c", 0, 0.5436, 0.25], ["Se", "4c", 0, 0.9304, 0.25], ["Se", "8f", 0, 0.3673, 0.5519]], "relaxed_in": "r²SCAN+rVV10", "starting_structure": "a calculated one, made by putting other elements into a structure from the Materials Project or the Crystallography Open Database and relaxing it with the learned potential PET-OMat"}, "ground_state": {"method": "r²SCAN+rVV10", "program": "our DFT code", "energy_above_hull_meV_per_atom": 1, "magnetic_order_without_4f_moments": "none"}, "notes_on_the_results": {"notes": ["The remaining notes are on the crystal's structure and ground state.", "The ground state's band edges weren't searched for again with spin–orbit coupling, so its gap with that may be too wide."]}, "run_times": {"this_property": ["Our DFT code, r²SCAN+rVV10 single point with band energies, 5 runs (12 atoms, 24 k-points): from 12 s (bands at 40 k-points) to 31 s (bands at 320 k-points) on 16 vCPUs, summing to 99 s.", "Our DFT code, r²SCAN+rVV10 single point with band energies (12 atoms, 24 k-points, bands at 27 k-points): 28 s on 4 vCPUs (Intel Xeon).", "BoltzTraP2, band interpolation and Boltzmann transport (12 atoms, 5 bands, 288 irreducible k-points): 24 s on 4 vCPUs (AMD EPYC).", "Together these used 30 vCPU-minutes."]}}